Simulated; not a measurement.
{"formula": "SrMn3(PO4)3", "space_group": "Imma", "property": "band gap and magnetic moments under pressure", "method": {"name": "r²SCAN+U (U = 1.7 eV on Mn), from cells of slightly less and more volume with the shape and atoms relaxed, at 0 K", "program": "dft", "known_error": "In our tests of r²SCAN on nine mostly stiff crystals without moments, the gap's dE/d ln V was on average 1.0 eV from the measured one and its dE/dP 7 meV per GPa, though a soft crystal's error per GPa can be many times that, and those tests say nothing of a magnet's slopes."}, "notes": ["The remaining notes are on the crystal's structure and ground state.", "In our tests on oxides of divalent Mn or Ni, the gap in r²SCAN with a U was mostly too narrow, by up to 1.8 eV.", "r²SCAN+U can choose the wrong magnetic order, or give one to a crystal that really has none."], "caution": "Some of these results are doubtful; see the notes after them.", "structure": {"cell": {"a": 10.303, "b": 13.914, "c": 6.633}, "sites": [["Sr", "4e", 0, 0.25, 0.3948], ["Mn", "4a", 0, 0, 0], ["Mn", "8g", 0.25, 0.6323, 0.25], ["P", "4e", 0, 0.25, 0.9087], ["P", "8g", 0.25, 0.0734, 0.25], ["O", "8h", 0, 0.1604, 0.0411], ["O", "8i", 0.1173, 0.25, 0.7614], ["O", "16j", 0.1387, -0.0006, 0.1983], ["O", "16j", 0.2053, 0.1338, 0.4279]], "relaxed_in": "r²SCAN+U (U = 1.7 eV on Mn)", "starting_structure": "a measured one from the Crystallography Open Database"}, "values": {"gap_slope_with_pressure_meV_per_GPa": null, "gap_slope_with_log_volume_eV": null, "least_direct_gap_slope_with_log_volume_eV": -1.11, "log_moment_slope_with_log_volume": 0.1, "hydrostatic_bulk_modulus_GPa": 106}, "ground_state": {"method": "r²SCAN+U", "program": "dft", "energy_above_hull_meV_per_atom": 0, "band_gap_eV": 0.56, "magnetic_order": "antiferromagnetic"}, "notes_on_the_results": {"notes": ["With 2% less and more volume (steps of 0.02 in ln V), and the shape and atoms relaxed, in the same magnetic order, the pressure changes by +2.22 and −2.02 GPa, which is a bulk modulus of 106 GPa. Each 1% of volume changes a by 0.26%, b by 0.39% and c by 0.34%.", "The r²SCAN+U gap changes by +10 meV when squeezed and by −24 meV when stretched. Those make no single slope, as the top of the valence bands moves to another k-point when squeezed. The squeezed side alone gives a dE/d ln V of −0.51 eV and the stretched side −1.21, and neither counts as a result.", "The least direct gap changes by +20 meV when squeezed and by −24 meV when stretched, so its dE/d ln V is −1.11 eV and its dE/dP is 10.5 meV per GPa.", "The integral of the spin density's size, which is 0.74 μB per atom, changes by −0.19% when squeezed and by +0.21% when stretched, so d ln m/d ln V is 0.10."]}, "run_times": {"this_property": ["r²SCAN+U relaxation in a fixed cell, 6 runs (76 atoms, 54 k-points, spin-polarised): from 2.4 min (2 steps) to 5.8 min (6 steps) on 16 vCPUs (AMD EPYC), summing to 23 min.", "r²SCAN+U single point with band energies, 3 runs (76 atoms, 54 k-points, spin-polarised): from 80 s (bands at 20 k-points) to 1.9 min (bands at 41 k-points) on 16 vCPUs (AMD EPYC), summing to 4.8 min.", "Together these used 7.5 vCPU-hours."]}}